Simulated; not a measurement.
{"formula": "Sr2Pd2Ge", "space_group": "Fdd2", "property": "optical response and colour of a metal", "method": {"name": "r²SCAN", "program": "dft", "known_error": "In our tests on 21 metals, its reflectance near 633 nm missed the measured one by 4 percentage points in the median, but by 19 to 28 in copper, TiN and AuAl₂, and in an earlier test by 38 in VN."}, "notes": ["The spectrum is that of independent particles, without local fields or spin–orbit coupling. The free electrons' damping isn't calculated, but taken as 0.1 eV. The transitions between bands are smeared by 0.1 eV, and their lifetimes, which would smooth peaks and dips, are left out.", "A reflectance is a flat surface's at normal incidence, and the colour is that of its mirror reflection in daylight. They and ε are means over polarisations. The film is free-standing and has that mean ε, and the sunlight is AM1.5G. The sphere is far smaller than the wavelength, and a value for a range is a mean over photon energy."], "caution": "Some of these results are doubtful; see the notes after them.", "structure": {"cell": {"a": 10.353, "b": 15.76, "c": 5.863}, "sites": [["Sr", "16b", 0.0834, 0.2025, 0], ["Pd", "16b", 0.0911, 0.1268, 0.4974], ["Ge", "8a", 0, 0, 0.2716]], "relaxed_in": "r²SCAN", "starting_structure": "a calculated one, made by putting other elements into a structure from the Materials Project or the Crystallography Open Database and relaxing it with the learned potential PET-OMat"}, "values": {"unscreened_plasma_energy_of_free_electrons_eV": null, "polarisation_of_plasmon_and_onset": "none, as they are those of the mean ε", "lowest_plasmon_eV": null, "interband_onset_eV": null, "reflectance_percent": {"450 nm": 44, "550 nm": 51, "633 nm": 57, "650 nm": 58}, "permittivity_at_633_nm": {"ε1": -4.7, "ε2": 15}, "interband_ε2": {"0.5 eV": 47, "0.75 eV": 32, "1 eV": 39, "1.25 eV": 32, "1.5 eV": 25, "2 eV": 14, "3 eV": 7.8, "5 eV": 4.9}, "plasmonic_quality_−ε1/ε2_at_633_nm": 0.31, "colour_CIELAB": {"L*": 77, "a*": 2, "b*": 9, "C*": 9}, "sunlight_absorbed_by_an_opaque_piece_percent": 46, "daylight_through_a_10_nm_film_percent": 36, "width_of_hyperbolic_range_eV": 0.0, "absorption_of_a_small_sphere_in_water_um2_per_um3": {"400 to 700 nm": 24, "700 to 1350 nm": 4.5}, "mean_interband_ε2_from_800_to_2500_nm": 34}, "ground_state": {"method": "r²SCAN", "program": "dft", "energy_above_hull_meV_per_atom": 0, "magnetic_order": "none"}, "notes_on_the_results": {"notes": ["In this method it is a semimetal, whose few free carriers depend on how the Fermi level is smeared. Their plasma energy comes out about 1.0 eV (0.8 along a, 1.4 along b and 0.7 along c), which is too rough to count as a value, and the plasmon gets none either.", "Up to 8 eV, the mean ε₂ of the transitions between bands has local peaks of 48 at 0.5 eV and 40 at 1.0 eV. It is already over 1 at 0.3 eV, the lowest energy that is looked at, so no onset is given.", "At 633 nm, by axis, ε is −2.9 + 15i along a, −11 + 13i along b and −0.57 + 17i along c. Depending on the polarisation, it reflects 53% along a, 67% along b and 52% along c, a contrast of 15 points.", "The absorption of a small sphere of it in water has no strong, clear peak between 0.5 and 5 eV, but rises to 83 μm² per μm³ by 5 eV. The sphere's plasmon needs ε₁ near −3.5 and a small ε₂.", "From 2.41 eV to 4.52 eV, ε₁ is negative for one polarisation and positive for another, and that is the widest of several such stretches. But to count as hyperbolic it has to be larger in size than ε₂ in both, and no such range is 0.05 eV wide. Within that stretch it comes nearest at 3.12 eV, where ε is −0.82 + 8.1i along a, −2.8 + 6.8i along b and 2.5 + 8.0i along c."]}, "run_times": {"this_property": ["r²SCAN single point with independent-particle optics (10 atoms, 240 k-points, 120-point k-mesh for the optics, 179 bands, k·p interpolation between the k-points): 2.5 min on 4 vCPUs (AMD EPYC)."]}}